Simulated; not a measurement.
{"formula": "LaIr2Si2", "space_group": "P4/nmm", "property": "plasma frequency and Fermi velocity", "method": {"name": "r²SCAN", "program": "The DFT code and BoltzTraP2 26.3.1", "known_error": "In our tests on 28 metals, its plasma frequencies missed the measured ones by 13% in the median and were mostly too high, most of all in the magnets Fe and FeSn, at 1.7 and 2.6 times the measured."}, "notes": ["BoltzTraP2 interpolated the bands from 126 irreducible k-points. The sums over the Fermi surface are at 300 K, without spin–orbit coupling. The plasma frequency is Drude's, unscreened. All electrons are taken to have one mean free path λ, which isn't calculated. Correlations that make electrons heavier are left out.", "The remaining notes are on the crystal's structure and ground state.", "A real form can lie above another if it is made at high pressure or temperature. DFT can also misrank two forms, as r²SCAN puts rutile above anatase, and hcp Co above bcc."], "values": {"plasma_frequency_eV": 3.93, "rms_fermi_velocity_1e5_m_per_s": 4.44, "resistivity_times_mean_free_path_1e-16_ohm_m2": 15.2, "lowest_plasma_frequency_eV": 2.23, "highest_plasma_frequency_eV": 4.55, "resistivity_times_mean_free_path_along_best_axis_1e-16_ohm_m2": 11.9, "resistivity_times_mean_free_path_along_worst_axis_1e-16_ohm_m2": 34.3}, "structure": {"origin_choice": 2, "cell": {"a": 4.202, "c": 9.97}, "sites": [["La", "2c", 0.25, 0.25, 0.2565], ["Ir", "2a", 0.75, 0.25, 0], ["Ir", "2c", 0.25, 0.25, 0.6263], ["Si", "2b", 0.75, 0.25, 0.5], ["Si", "2c", 0.25, 0.25, 0.873]], "relaxed_in": "r²SCAN", "starting_structure": "a calculated one from the Materials Project"}, "ground_state": {"method": "r²SCAN", "program": "dft", "energy_above_hull_meV_per_atom": 22, "magnetic_order": "none"}, "notes_on_the_results": {"notes": ["The plasma frequency is 4.55 eV in the ab plane and 2.23 along c, with a root mean square of 3.93. On their own k-mesh, these sums have 0.53 states per eV and atom at the Fermi level.", "The resistivity times λ is 11.9 × 10⁻¹⁶ Ω m² in the ab plane and 34.3 along c, with a harmonic mean of 15.2.", "The remaining notes are on the crystal's structure and ground state.", "The crystal lies 22 meV per atom above another structure of this formula, a measured one (COD 1539359) in space group I4/mmm."]}, "run_times": {"this_property": ["r²SCAN single point with band energies (10 atoms, 256 k-points, bands at 56 k-points): 31 s on 4 vCPUs (Intel Xeon).", "r²SCAN single point with band energies, 2 runs (10 atoms, 256 k-points): 8 s (bands at 126 k-points) and 17 s (bands at 320 k-points) on 16 vCPUs (AMD EPYC).", "BoltzTraP2, band interpolation and Boltzmann transport, 2 runs (10 atoms, 7 bands): 4 s (56 irreducible k-points) and 4 s (126 irreducible k-points) on 4 vCPUs (AMD EPYC).", "Together these used 9.3 vCPU-minutes."]}}